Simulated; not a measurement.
{"formula": "Cu2ZnZrS4", "space_group": "I-42m", "property": "refractive index and optical absorption", "method": {"name": "r²SCAN by independent particles, moved to HSE06's gap, without excitons, local fields, phonons or spin–orbit coupling", "program": "dft", "known_error": "In our tests on 54 crystals with direct gaps over 1.2 eV, it missed the refractive index measured below the gap by 3% on average, while Abbe numbers were about a quarter too high, and absorption near the edge was often only half the measured."}, "notes": ["The onsets share the error of HSE06's gap. In our tests on nine compounds of Cu with an early transition metal, HSE06 was usually too wide, by 0.3 eV on average, and in two such oxides of Ag it was within 0.25.", "Coordinates of k are in the reciprocal axes of the conventional cell.", "The remaining notes are on the crystal's structure and ground state.", "r²SCAN puts Cu's and Ag's filled d levels too high, so such a compound's gap is typically 0.6 to 1.1 eV too narrow, and can close."], "values": {"refractive_index_at_long_wavelengths": 2.7, "electronic_permittivity": 7.3, "refractive_index_at_589_nm": 3.02, "refractive_index_at_589_nm_by_polarisation": {"across c": 2.98, "along c": 3.1}, "birefringence_at_long_wavelengths": 0.074, "birefringence_at_589_nm": 0.12, "abbe_number": null, "onset_of_direct_absorption_at_1_per_μm_eV": 2.43, "onset_above_band_gap_eV": 0.28, "onset_of_direct_absorption_at_10_per_μm_eV": 2.87, "direct_absorption_at_589_nm_per_μm": 0, "efficiency_of_an_ideal_solar_cell_0.5_μm_thick_by_direct_absorption_percent": 13.7}, "structure": {"cell": {"a": 5.475, "c": 10.6}, "sites": [["Cu", "4d", 0, 0.5, 0.25], ["Zn", "2a", 0, 0, 0], ["Zr", "2b", 0, 0, 0.5], ["S", "8i", 0.2421, 0.2421, 0.1317]], "relaxed_in": "r²SCAN", "starting_structure": "a calculated one from the Alexandria database"}, "ground_state": {"method": "r²SCAN", "program": "dft", "energy_above_hull_meV_per_atom": 68, "magnetic_order": "none"}, "notes_on_the_results": {"notes": ["Every transition is moved up by 0.87 eV, which makes the least direct gap 2.14 eV, as in HSE06. That is also its band gap.", "The transition across r²SCAN's least direct gap, at the zone-boundary point k = (0, 0, 1), is weak: its Kane energy 2|p|²/m is 0.02 eV, as a mean over polarisations (0.04 across c and 0.00 along c). That is summed over the 2 transitions within about 0.03 eV of the lowest. The first transition at that point whose mean Kane energy is 1 eV or more lies 1.26 eV higher.", "The polarisations' onsets lie close together: their spread, from where one reaches 1 per μm to where all do, is 0.07 eV.", "Up to 9 eV, the mean ε₂, smoothed by 0.1 eV, has peaks of 11 at 3.5 eV, 6.4 at 5.6 eV, 7.5 at 6.8 eV and 6.0 at 8.3 eV.", "The mean index rises by 0.3796 from 656 to 486 nm, for an Abbe number of 5.3, which doesn't count, since the crystal absorbs at or near those wavelengths.", "Sunlight (AM1.5G) offers 11.7 mA/cm² above the band gap of 2.14 eV, of which a film 500 nm thick on a mirror, with no reflection at its front, absorbs 8.1. With only the radiative loss of a perfect absorber with that gap, a film's efficiency would be 13.7%."]}, "run_times": {"this_property": ["HSE06 single point with band energies (8 atoms, 5×5×5 k-mesh, bands at 6 k-points): 40 s on 16 vCPUs (AMD EPYC).", "r²SCAN single point with independent-particle optics, 2 runs (8 atoms, 5×5×5 k-mesh): 14 s (1 k-point for the optics, 17 empty bands) and 96 s (37 empty bands, k·p interpolation between the k-points) on 4 vCPUs (AMD EPYC).", "Together these used 18 vCPU-minutes."]}}